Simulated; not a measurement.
{"formula": "Tm3Ni6Al2", "space_group": "Im-3m", "property": "optical response and colour of a metal", "method": {"name": "r²SCAN", "program": "our DFT code", "known_error": "In our tests on 21 metals, its reflectance near 633 nm missed the measured one by 4 percentage points in the median, but by 19 to 28 in copper, TiN and AuAl₂, and in an earlier test by 38 in VN."}, "notes": ["The spectrum is that of independent particles, without local fields or spin–orbit coupling. The free electrons' damping isn't calculated, but taken as 0.1 eV. The transitions between bands are smeared by 0.1 eV, and their lifetimes, which would smooth peaks and dips, are left out.", "A reflectance is a flat surface's at normal incidence, and the colour is that of its mirror reflection in daylight. They and ε are means over polarisations. The film is free-standing and has that mean ε, and the sunlight is AM1.5G. The sphere is far smaller than the wavelength, and a value for a range is a mean over photon energy.", "The 4f electrons of Tm are held in the core, so every transition from or to them is missing.", "The lowest plasmon is taken as the first energy at which ε₁ rises through zero with an ε₂ under 2, or under 5 if that zero is sharp. The strongest peak of energy loss can lie far higher. Over 8 eV ε₁ often grazes zero, so the plasmon can be many eV wide, and another zero could have counted. Its energy hasn't been tested against measurement.", "The remaining notes are on the crystal's structure and ground state.", "Tm is calculated as trivalent, with its 4f electrons held in the core, so their moment and levels are left out. Its PAW file is pslibrary's, regenerated with an added f projector that was set by agreement with VASP."], "values": {"unscreened_plasma_energy_of_free_electrons_eV": 2.41, "lowest_plasmon_eV": 14.67, "interband_onset_eV": null, "reflectance_percent": {"450 nm": 54, "550 nm": 66, "633 nm": 67, "650 nm": 65}, "permittivity_at_633_nm": {"ε1": -9.3, "ε2": 36}, "interband_ε2": {"0.5 eV": 83, "0.75 eV": 66, "1 eV": 36, "1.25 eV": 25, "1.5 eV": 24, "2 eV": 32, "3 eV": 9.5, "5 eV": 6.1}, "plasmonic_quality_−ε1/ε2_at_633_nm": 0.26, "colour_CIELAB": {"L*": 85, "a*": -2, "b*": 10, "C*": 10}, "sunlight_absorbed_by_an_opaque_piece_percent": 39, "daylight_through_a_10_nm_film_percent": 21, "absorption_of_a_small_sphere_in_water_um2_per_um3": {"400 to 700 nm": 18, "700 to 1350 nm": 4.9}, "mean_interband_ε2_from_800_to_2500_nm": 45}, "structure": {"cell": {"a": 8.774}, "sites": [["Tm", "12e", 0.2943, 0, 0], ["Ni", "24h", 0, 0.3347, 0.3347], ["Al", "8c", 0.25, 0.25, 0.25]], "relaxed_in": "r²SCAN", "starting_structure": "a calculated one from the Materials Project"}, "ground_state": {"method": "r²SCAN", "program": "our DFT code", "energy_above_hull_meV_per_atom": 0, "magnetic_order_without_4f_moments": "none"}, "notes_on_the_results": {"notes": ["The mean ε₁ first rises through zero at 0.38 eV, but with an ε₂ of 91 that is too damped to count as a plasmon. The lowest zero that is sharp, or has little loss, is the plasmon at 14.67 eV.", "Up to 8 eV, the mean ε₂ of the transitions between bands has a local peak of 38 at 1.9 eV. It is already over 1 at 0.3 eV, the lowest energy that is looked at, so no onset is given. A clear window, in which it stays under 1 just above the plasmon, is looked for only where the plasmon lies under 5 eV.", "The absorption of a small sphere of it in water has no strong, clear peak between 0.5 and 5 eV, but rises to 81 μm² per μm³ by 5 eV. The sphere's plasmon needs ε₁ near −3.5 and a small ε₂."]}, "run_times": {"this_property": ["Our DFT code, r²SCAN single point with independent-particle optics (22 atoms, 6×6×6 k-mesh, 340 bands, k·p interpolation between the k-points): 3.2 min on 4 vCPUs (AMD EPYC)."]}}